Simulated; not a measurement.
{"formula": "La5AuGe2", "space_group": "I4/mcm", "property": "electric field gradients and quadrupole couplings", "method": {"name": "r²SCAN", "program": "dft", "known_error": "These runs use the DFT code's usual PAW data, as the ground state did."}, "notes": ["The gradients are for atoms at rest. Vzz is the tensor's principal value of largest size. A coupling is the size of eQVzz/h, for the isotope's tabulated quadrupole moment Q (Stone, IAEA, INDC(NDS)-0833, 2021). A site's number counts its element's sites in the structure's order.", "Spin–orbit coupling is left out, which can move the gradients at and beside Au. In our tests it moved some heavy elements' by next to nothing, and Bi's in Bi₂Se₃ by over half.", "The gradients are those of the magnetic state, whose order, uneven filling of the orbitals or slight distortion can give a site a gradient or an asymmetry that the structure's symmetry forbids. Where it makes a site's atoms differ, the largest is given. An NQR line leaves out the hyperfine field of that order, which would split it."], "caution": "Some of these results are doubtful; see the notes after them.", "structure": {"cell": {"a": 8.581, "c": 12.42}, "sites": [["La", "4c", 0, 0, 0], ["La", "16l", 0.1618, 0.6618, 0.1519], ["Au", "4a", 0, 0, 0.25], ["Ge", "8h", 0.3574, 0.8574, 0]], "relaxed_in": "r²SCAN", "starting_structure": "a calculated one from the Alexandria database"}, "values": {"sites": {"La1": {"Vzz_1e21_V_per_m2": 10.4, "asymmetry": 0.0, "isotope": "139La", "quadrupole_coupling_size_MHz": 51.9, "highest_NQR_line_MHz": 11.1}, "La2": {"Vzz_1e21_V_per_m2": 11.3, "asymmetry": 0.64, "isotope": "139La", "quadrupole_coupling_size_MHz": 56.2, "highest_NQR_line_MHz": 11.5}, "Au": {"Vzz_1e21_V_per_m2": 33.7, "asymmetry": 0.0, "Vzz_axis": "along c (towards a neighbouring La)", "isotope": "197Au", "quadrupole_coupling_size_MHz": 446, "highest_NQR_line_MHz": 223}, "Ge": {"Vzz_1e21_V_per_m2": -4.29, "asymmetry": 0.38, "isotope": "73Ge", "quadrupole_coupling_size_MHz": 20.3, "highest_NQR_line_MHz": 3.35}}}, "ground_state": {"method": "r²SCAN", "program": "dft", "energy_above_hull_meV_per_atom": 63, "magnetic_order": "ferromagnetic", "kind_of_order_is_decided_in_this_method": false}, "notes_on_the_results": {"notes": ["By Löwdin's projections in the DFT code, Au's d orbitals hold 9.55 electrons, and dxy + dx²−y² − (dxz + dyz)/2 − dz² is +0.03, with z along the axis of Vzz. These counts move charge from anions to cations, so they compare only between sites with like neighbours, and to about 0.03 electron. A positive imbalance makes Vzz more positive, but uneven p orbitals, which aren't counted, often outweigh it.", "The gradient at Au is less sure than the known error says. Those of linear gold(I) were 11 to 38% too small, and those of square-planar gold(III) up to 1.9 mm/s off, most of all where the measured one is near zero.", "At La1, La2 and Ge, a coarser mesh of k-points may change the gradient by up to a quarter, or by 0.04 × 10²¹ V/m² where it is small.", "The remaining notes are on the crystal's structure and ground state.", "The crystal's relaxation moved far from the starting structure.", "DFT often gives a metal weak moments that the real one lacks, so this one's may not be real."]}, "run_times": {"this_property": ["r²SCAN single point with electric field gradients (16 atoms, 432 k-points, spin-polarised): 86 s on 16 vCPUs (Intel Xeon).", "r²SCAN single point with electric field gradients on a coarser k-mesh as a check (16 atoms, 200 k-points, spin-polarised): 2.8 min on 4 vCPUs (Intel Xeon).", "r²SCAN single point (16 atoms, 200 k-points, spin-polarised): 93 s on 16 vCPUs (Intel Xeon).", "Together these used 59 vCPU-minutes."]}}